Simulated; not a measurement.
{"formula": "SrNb6Sn6", "space_group": "P6/mmm", "property": "electric field gradients and quadrupole couplings", "method": {"name": "r²SCAN", "program": "dft", "known_error": "In our tests on 74 crystals, 83 quadrupole couplings of various elements lay typically 10% from the measured ones, and within 25% four times in five, though small ones can be far off."}, "notes": ["The gradients are for atoms at rest. Vzz is the tensor's principal value of largest size. A coupling is the size of eQVzz/h, for the isotope's tabulated quadrupole moment Q (Stone, IAEA, INDC(NDS)-0833, 2021). A site's number counts its element's sites in the structure's order.", "Spin–orbit coupling is left out, which can move the gradients at and beside Sn. In our tests it moved some heavy elements' by next to nothing, and Bi's in Bi₂Se₃ by over half."], "caution": "Some of these results are doubtful; see the notes after them.", "values": {"sites": {"Sr": {"Vzz_1e21_V_per_m2": -2.08, "asymmetry": 0.0, "isotope": "87Sr", "quadrupole_coupling_size_MHz": 15.4, "highest_NQR_line_MHz": 2.56}, "Nb": {"Vzz_1e21_V_per_m2": 10.6, "asymmetry": 0.89, "Vzz_axis": "along c", "isotope": "93Nb", "quadrupole_coupling_size_MHz": 82.1, "highest_NQR_line_MHz": 12.8}, "Sn1": {"Vzz_1e21_V_per_m2": -18.9, "asymmetry": 0.0}, "Sn2": {"Vzz_1e21_V_per_m2": -26.3, "asymmetry": 0.0}, "Sn3": {"Vzz_1e21_V_per_m2": 28.0, "asymmetry": 0.0}}}, "structure": {"cell": {"a": 5.818, "c": 9.726}, "sites": [["Sr", "1a", 0, 0, 0], ["Nb", "6i", 0.5, 0, 0.2521], ["Sn", "2c", "1/3", "2/3", 0], ["Sn", "2d", "1/3", "2/3", 0.5], ["Sn", "2e", 0, 0, 0.3183]], "relaxed_in": "r²SCAN", "starting_structure": "a guess, made by putting other elements into another crystal's structure, and relaxing or resizing it with learned potentials"}, "ground_state": {"method": "r²SCAN", "program": "dft", "energy_above_hull_meV_per_atom": 29, "magnetic_order": "none"}, "notes_on_the_results": {"notes": ["By Löwdin's projections, Nb's d orbitals hold 4.35 electrons, and dxy + dx²−y² − (dxz + dyz)/2 − dz² is +0.20, with z along the axis of Vzz. These counts move charge from anions to cations, so they compare only between sites with like neighbours, and to about 0.03 electron. A positive imbalance makes Vzz more positive, but uneven p orbitals, which aren't counted, often outweigh it.", "At Sr, Sn1, Sn2 and Sn3, a coarser mesh of k-points may change the gradient by up to a quarter, or by 0.04 × 10²¹ V/m² where it is small.", "Where the asymmetry is near 1, Vzz's sign and axis say little."]}, "run_times": {"this_property": ["r²SCAN single point with electric field gradients (13 atoms, 847 k-points): 9 s on 16 vCPUs (AMD EPYC).", "r²SCAN single point with electric field gradients (13 atoms, 405 k-points): 18 s on 4 vCPUs (AMD EPYC).", "r²SCAN single point (13 atoms, 405 k-points): 26 s on 4 vCPUs (AMD EPYC).", "Together these used 5.3 vCPU-minutes."]}}